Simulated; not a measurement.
{"formula": "Ra2LaCu2CoO7", "space_group": "Pmmm", "property": "effective masses", "method": {"name": "r²SCAN+U without spin–orbit coupling or phonons, as the bare bands' conductivity masses, averaged over each edge's carriers at 300 K", "program": "The DFT code and BoltzTraP2 26.3.1", "known_error": "We have no test on magnets, whose masses depend strongly on the functional and the U."}, "notes": ["A carrier's mass is the harmonic mean over directions.", "The distance to the next band is the least at one k-point, among the states within 0.1 eV of the edge.", "Spin–orbit coupling on its heavy atoms can change the masses markedly.", "The moments are held in their order, which a real crystal may have lost at 300 K. Another order, even of nearly the same energy, can halve or double a heavy mass.", "Values are capped at 50 mₑ. A heavier mass is only rough, and the interpolation's noise can make it far too light.", "These masses can depend strongly on the U, and with the same U two codes differed by a quarter in one of our tests. Real carriers in such a crystal may hop as small polarons, which are left out.", "The remaining notes are on the crystal's structure and ground state.", "One compound that might be among its lowest competing phases, Ra₈Co₇O₂₁ (structure by analogy, space group Fdd2, with 72 atoms in its primitive cell), went uncalculated, so the energy above the hull may be too low.", "Nearly all the compounds of Ra from which the hull is built are copies of like elements' compounds, so a missing competing phase is likelier than usual.", "r²SCAN binds monovalent Cu in oxides too weakly against divalent Cu and the metal, by about 0.1 eV for each Cu atom in our test against measurement. So it makes Cu₂O unstable against CuO and Cu, though the real one is stable.", "r²SCAN+U can choose the wrong magnetic order, or give one to a crystal that really has none."], "caution": "Some of these results are doubtful; see the notes after them.", "values": {"electron_mass_mₑ": 0.79, "electron_masses_by_direction_mₑ": {"along b": 0.47, "along a": 0.71, "along c": 3.7}, "electron_density_of_states_mass_mₑ": 1.0, "effective_density_of_conduction_states_at_300_K_per_cm3": 2.6e+19, "distance_to_the_next_conduction_band_of_its_spin_eV": 0.01, "hole_mass_mₑ": 0.75, "hole_masses_by_direction_mₑ": {"along b": 0.48, "along a": 0.53, "along c": "over 50"}, "hole_density_of_states_mass_mₑ": 3.2, "effective_density_of_valence_states_at_300_K_per_cm3": 1.4e+20, "distance_to_the_next_valence_band_of_its_spin_eV": 0.0}, "structure": {"cell": {"a": 3.953, "b": 3.928, "c": 12.123}, "sites": [["Ra", "2q", 0, 0, 0.3172], ["La", "1a", 0, 0, 0], ["Cu", "2t", 0.5, 0.5, 0.144], ["Co", "1h", 0.5, 0.5, 0.5], ["O", "1d", 0.5, 0, 0.5], ["O", "2r", 0, 0.5, 0.1306], ["O", "2s", 0.5, 0, 0.1287], ["O", "2t", 0.5, 0.5, 0.352]], "relaxed_in": "r²SCAN+U (U = 2.3 eV on Co)", "starting_structure": "a guess, made by putting other elements into another crystal's structure, with its cell estimated from like compounds, by learned potentials and a fit to DFT's volumes"}, "ground_state": {"method": "r²SCAN+U", "program": "dft", "energy_above_hull_meV_per_atom": 25, "magnetic_order": "antiferromagnetic"}, "notes_on_the_results": {"notes": ["Holes: 0.48 mₑ along b, 0.53 along a and 58 along c, with a harmonic mean of 0.75. Their density-of-states mass, with all bands and valleys, is 3.21 mₑ. At the edge's own wavevector, the next band of its spin lies 0.03 eV lower. Among the states within 0.1 eV of the edge, that vertical distance falls to zero.", "HSE06 puts a band edge in another valley, so the masses may differ from these.", "The gap of these bands, 0.30 eV, is well under HSE06's, 1.62, but HSE06 can overstate the gaps of such compounds, so either may be the nearer.", "The real crystal may be a metal, without these band edges.", "The magnetic cell is twice as large as the crystal's primitive cell. That folds the bands, so the next band can be the same one, brought from another wavevector.", "The remaining notes are on the crystal's structure and ground state.", "The crystal has moments on Cu, which has no U, and in our tests on such compounds the gap in r²SCAN+U was typically a third of HSE06's."]}, "run_times": {"this_property": ["r²SCAN+U single point with band energies, 7 runs (26 atoms, 100 k-points, spin-polarised): from 36 s (bands at 1 k-point) to 5.0 min (bands at 260 k-points) on 16 vCPUs, summing to 20 min.", "BoltzTraP2, band interpolation and Boltzmann transport (26 atoms, 14 bands, 826 irreducible k-points): 22 s on 4 vCPUs (AMD EPYC).", "Together these used 5.3 vCPU-hours."]}}